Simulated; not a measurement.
{"formula": "Ba4Pu3MoO12", "space_group": "P-1", "property": "orbital make-up of the electronic states", "method": {"name": "r²SCAN+U (U = 1 eV on Pu and 2.7 eV on Mo), with Löwdin's projections of the states", "program": "dft", "known_error": "We haven't tested it with a U on an f shell, and without a U another choice of orbitals often changes a share by 10 to 60% of itself, and typically moves a centre by 0.1 eV, or by 0.3 for an early metal's d and 0.7 for a metal's p."}, "notes": ["The DFT code projects the states on free atoms' orbitals, made orthogonal by Löwdin's method, and our own script averages over energy, so counts and shares are approximate.", "A shell's centre is the mean energy of the middle 80% of its filled states, over all its element's atoms, and its marks are the means around their 10% and 90% points. Its count includes its share of the bonds, so a formally empty shell has one too.", "What a shell has below the lowest energy that is counted, as in the 2s bands of N, O and F, is left out, so its count can be short.", "Energies are from the valence-band top, and states are counted down to −12 eV, or −17 for Ba 5p. A shell may have gaps between its marks, so its centre is a mean and needn't be a level. Weight in a distant band can pull a mark far out, and the centre too.", "The U lowers the filled states of the shell that it acts on and raises the empty ones, so these figures depend on its size.", "In reality the 5f states of Pu are much changed by spin–orbit coupling and by correlation, which are left out, so their figures are only a rough guide.", "The shares of the highest filled and the lowest empty state are means over any states that are degenerate with them. Those within 0.3 eV can differ, since a flatter band nearby can outweigh that state.", "The rest of the states lies in shells that aren't named, such as most elements' outer s, or in no orbital, as between the atoms. Most metals' empty p shells aren't projected on, so their neighbours' counts and shares take in part of that weight.", "The empty d shell of Ba is projected on for the shares, and not for the counts.", "The d shells of Ba and Pu are wide enough to take in part of the neighbours' states, so their weight in the filled states can be too high.", "These states are calculated without spin–orbit coupling, which would split Ba 5p.", "The remaining notes are on the crystal's structure and ground state.", "The gap in r²SCAN+U may be too narrow, but a U on Mo or W can also open a gap in a crystal that is really a metal.", "r²SCAN+U can choose the wrong magnetic order, or give one to a crystal that really has none.", "With a U, an order of the d orbitals can distort a crystal far more than it really does."], "caution": "The crystal's structure or ground state is in some doubt; see the notes after the results.", "structure": {"cell": {"a": 7.478, "b": 7.493, "c": 7.497, "alpha": 108.95, "beta": 110.04, "gamma": 109.35}, "sites": [["Ba", "1a", 0, 0, 0], ["Ba", "1e", 0.5, 0.5, 0], ["Ba", "1f", 0.5, 0, 0.5], ["Ba", "1g", 0, 0.5, 0.5], ["Pu", "1b", 0, 0, 0.5], ["Pu", "1c", 0, 0.5, 0], ["Pu", "1d", 0.5, 0, 0], ["Mo", "1h", 0.5, 0.5, 0.5], ["O", "2i", 0.0014, 0.2438, 0.7618], ["O", "2i", 0.2073, 0.7415, 0.9483], ["O", "2i", 0.2192, 0.2614, 0.4718], ["O", "2i", 0.299, 0.0442, 0.75], ["O", "2i", 0.2987, 0.5394, 0.2698], ["O", "2i", 0.4878, 0.2574, 0.2587]], "relaxed_in": "r²SCAN+U (U = 1 eV on Pu and 2.7 eV on Mo)", "starting_structure": "a calculated one from the Alexandria database"}, "values": {"filled_shells": {"Ba 5p": {"electrons_per_atom": 5.9, "centre_eV": -12.39, "lower_mark_eV": -12.6, "upper_mark_eV": -11.7}, "Pu 6d": {"electrons_per_atom": 1.5, "centre_eV": -3.98, "lower_mark_eV": -5.0, "upper_mark_eV": -2.5}, "Pu 5f": {"electrons_per_atom": 4.8, "centre_eV": -1.58, "lower_mark_eV": -3.7, "upper_mark_eV": -0.5}, "Mo 4d": {"electrons_per_atom": 3.7, "centre_eV": -3.43, "lower_mark_eV": -5.1, "upper_mark_eV": -0.1}, "O 2p": {"electrons_per_atom": 4.9, "centre_eV": -3.17, "lower_mark_eV": -4.7, "upper_mark_eV": -1.7}}, "shares_within_0.3_eV_of_the_valence_band_top_percent": {"Mo 4d": 37, "O 2p": 35, "Pu 5f": 19, "Ba 5d": 3, "Pu 6d": 3, "the rest": 3}, "shares_within_0.3_eV_of_the_conduction_band_bottom_percent": {"Pu 5f": 78, "Mo 4d": 9, "O 2p": 7, "Ba 5d": 2, "Pu 6d": 2, "the rest": 3}, "shares_of_the_highest_filled_state_percent": {"O 2p": 39, "Mo 4d": 38, "Pu 5f": 14, "Ba 5d": 3, "Pu 6d": 2, "the rest": 3}, "shares_of_the_lowest_empty_state_percent": {"Pu 5f": 82, "Mo 4d": 8, "O 2p": 6, "Ba 5d": 2, "the rest": 2}}, "ground_state": {"method": "r²SCAN+U", "program": "dft", "energy_above_hull_meV_per_atom": 37, "magnetic_order": "antiferromagnetic"}, "notes_on_the_results": {"notes": ["The highest energy at which Ba 5p holds most of the states is −12.10 eV, and the next band begins 6.60 eV above that.", "The remaining notes are on the crystal's structure and ground state.", "The crystal's relaxation began in space group Im-3m with 20 atoms in the primitive cell, and didn't keep that symmetry.", "The ground state's moments on plutonium are the spins alone, without the orbital moments that spin–orbit coupling brings. The real moments on plutonium, and their order, may be quite different, or they may vanish.", "The electrons with a U may settle in several states, and this is the lowest that a search found in this cell."]}, "run_times": {"this_property": ["r²SCAN+U single point with density of states, 2 runs (40 atoms, 3×3×3 k-mesh, 7×7×7 k-mesh for the density of states, spin-polarised): 10 to 15 min each on 16 vCPUs (Intel Xeon).", "Of these, the runs added for the analysis of the shells (methods run: r²SCAN+U) used 3.9 vCPU-hours.", "Of these, the runs added for the analysis of the band edges (methods run: r²SCAN+U) used 2.8 vCPU-hours.", "A calculation may also rest on runs that weren't added for it."]}}